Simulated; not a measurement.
{"formula": "Pt5Ag3", "space_group": "C2/m", "property": "orbital make-up of the electronic states", "method": {"name": "r²SCAN, with Löwdin's projections of the states", "program": "our DFT code", "known_error": "In our tests on 61 crystals, our DFT code and VASP agreed within 0.05 eV on a centre and 1 point on a share nine times in ten, but another choice of orbitals often changes a share by 10 to 60% of itself, and typically moves a centre by 0.1 eV, or by 0.3 for an early metal's d and 0.7 for a metal's p."}, "notes": ["Our DFT code projects the states on free atoms' orbitals, made orthogonal by Löwdin's method, and our own script averages over energy, so counts and shares are approximate.", "A shell's centre is the mean energy of the middle 80% of its filled states, over all its element's atoms, and its marks are the means around their 10% and 90% points. Its count includes its share of the bonds, so a formally empty shell has one too.", "Energies are from the Fermi level, and states are counted down to −12 eV. A shell may have gaps between its marks, so its centre is a mean and needn't be a level. Weight in a distant band can pull a mark far out, and the centre too.", "Densities of states are of both spins, and are converged to about 5%, except beside narrow peaks and in dips. Those at the Fermi level are averaged over about 0.1 eV, so beside a steep edge they take in its tail.", "The rest of the states lies in shells that aren't named, such as most elements' outer s, or in no orbital, as between the atoms. Most metals' empty p shells aren't projected on, so their neighbours' counts and shares take in part of that weight.", "These states are calculated without spin–orbit coupling, which would split Pt 5d."], "structure": {"cell": {"a": 12.23, "b": 2.779, "c": 9.41, "beta": 127.3}, "sites": [["Pt", "2a", 0, 0, 0], ["Pt", "4i", 0.2497, 0, 0.7614], ["Pt", "4i", 0.3787, 0, 0.1264], ["Ag", "2d", 0, 0.5, 0.5], ["Ag", "4i", 0.1287, 0, 0.3754]], "relaxed_in": "r²SCAN", "starting_structure": "a calculated one from the Alexandria database"}, "values": {"filled_shells": {"Pt 5d": {"electrons_per_atom": 9.0, "centre_eV": -2.92, "lower_mark_eV": -5.6, "upper_mark_eV": -0.6}, "Ag 4d": {"electrons_per_atom": 9.8, "centre_eV": -4.39, "lower_mark_eV": -5.9, "upper_mark_eV": -2.4}}, "states_at_the_fermi_level_per_eV_per_atom": 0.86, "mean_states_per_eV_per_atom_in_ranges_from_the_fermi_level": {"−1.5 to 0 eV": 1.21, "−0.3 to 0 eV": 1.08, "0 to 0.3 eV": 0.66, "0 to 1.5 eV": 0.38}, "shares_at_the_fermi_level_percent": {"Pt 5d": 85, "Ag 4d": 5, "the rest": 10}, "states_at_the_fermi_level_per_eV_per_atom_of_its_element": {"Pt 5d": 1.16, "Ag 4d": 0.12}}, "ground_state": {"method": "r²SCAN", "program": "our DFT code", "energy_above_hull_meV_per_atom": 54, "magnetic_order": "none"}, "notes_on_the_results": {"notes": ["Within 1.5 eV of the Fermi level the density of states, per eV and atom and averaged over about 0.1 eV, is highest (1.39) at −1.20 eV. Within 1.5 eV of the Fermi level it is lowest (0.28) at +1.20 eV.", "The remaining notes are on the crystal's structure and ground state.", "Another structure of this formula, one from Alexandria in space group Amm2, lies 28 meV per atom below the crystal."]}, "run_times": {"this_property": ["Our DFT code, r²SCAN single point with density of states (8 atoms, 13×13×13 k-mesh, 25×25×25 k-mesh for the density of states): 2.5 min on 16 vCPUs (AMD EPYC)."]}}